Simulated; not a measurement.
{"formula": "PtAsS4", "space_group": "C2/m", "property": "plasma frequency and Fermi velocity", "method": {"name": "r²SCAN+rVV10", "program": "The DFT code and BoltzTraP2 26.3.1", "known_error": "In our tests on 28 metals, its plasma frequencies missed the measured ones by 13% in the median and were mostly too high, most of all in the magnets Fe and FeSn, at 1.7 and 2.6 times the measured."}, "notes": ["BoltzTraP2 interpolated the bands from 1334 irreducible k-points. The sums over the Fermi surface are at 300 K, without spin–orbit coupling. The plasma frequency is Drude's, unscreened. All electrons are taken to have one mean free path λ, which isn't calculated. Correlations that make electrons heavier are left out."], "values": {"plasma_frequency_eV": 1.93, "rms_fermi_velocity_1e5_m_per_s": 2.28, "resistivity_times_mean_free_path_1e-16_ohm_m2": 31.9, "lowest_plasma_frequency_eV": 0.94, "highest_plasma_frequency_eV": 2.98, "resistivity_times_mean_free_path_along_best_axis_1e-16_ohm_m2": 14.0, "resistivity_times_mean_free_path_along_worst_axis_1e-16_ohm_m2": 112}, "structure": {"cell": {"a": 11.576, "b": 3.465, "c": 6.03, "beta": 99.13}, "sites": [["Pt", "2a", 0, 0, 0], ["As", "2d", 0, 0.5, 0.5], ["S", "4i", 0.1218, 0, 0.358], ["S", "4i", 0.3831, 0, 0.1207]], "relaxed_in": "r²SCAN+rVV10", "starting_structure": "a calculated one from the Alexandria database"}, "ground_state": {"method": "r²SCAN+rVV10", "program": "dft", "energy_above_hull_meV_per_atom": 74, "magnetic_order": "none"}, "notes_on_the_results": {"notes": ["The plasma frequency is 2.98 eV along b, 1.21 along c and 0.94 normal to the bc plane, with a root mean square of 1.93. On their own k-mesh, these sums have 0.54 states per eV and atom at the Fermi level.", "The resistivity times λ is 14.0 × 10⁻¹⁶ Ω m² along b, 73.5 at 2° from the normal to the ab plane and 112 at 2° from a, with a harmonic mean of 31.9."]}, "run_times": {"this_property": ["r²SCAN+rVV10 single point with band energies, 5 runs (6 atoms, 432 k-points): from 8 s (bands at 516 k-points) to 13 s (bands at 1,334 k-points) on 16 vCPUs (AMD EPYC), summing to 50 s.", "BoltzTraP2, band interpolation and Boltzmann transport, 3 runs (6 atoms, 1 band): from 2 s (181 irreducible k-points) to 7 s (1,334 irreducible k-points) on 4 vCPUs (AMD EPYC), summing to 12 s.", "Together these used 14 vCPU-minutes."]}}